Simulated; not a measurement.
{"formula": "Zn2PN3", "space_group": "Cmc2_1", "property": "relaxed structure and ground state", "method": {"name": "r²SCAN+D4", "program": "dft", "in_general": "The crystal is relaxed with density functional theory in a plane-wave PAW code, using r²SCAN+D4, with spin. That is r²SCAN, a meta-GGA functional, with the D4 correction for dispersion forces. DFT starts from a learned potential's guess (PET-MAD or PET-OMat) where that lies near the starting structure, and from the starting structure too where the guess goes far. A few collinear magnetic orders are tried wherever a moment survives, and the relaxation keeps the starting symmetry unless such an order lowers it. All this is at 0 K, for perfectly ordered crystals, without zero-point energy, spin–orbit coupling or a Hubbard U. D4 adds an attraction between pairs of atoms, whose strength goes by their elements, their numbers of neighbours and their estimated charges, and a term for triples. For many elements the pairs' strength can change abruptly with the number of neighbours, which put steps of up to 40 meV per atom in the energies of their measured crystals as we scaled the cells. Such steps turned up with Be, Na, Mg, K, Ca, Cr, Mn, Fe, Co, Ni, Rb, Sr, Tc, Ru, Pd, In, Sn, Cs, Ba, Eu, Re, Os, Tl and Pb, though seldom with some of them. Smaller ones, of up to about 7 meV per atom, also turned up with some of the other elements, most often Mo and W."}, "structure": {"cell": {"a": 9.294, "b": 5.427, "c": 4.914}, "sites": [["Zn", "8b", 0.1648, 0.1596, 0], ["P", "4a", 0, 0.3398, 0.4876], ["N", "4a", 0, 0.3808, 0.8342], ["N", "8b", 0.1447, 0.1955, 0.4044]], "relaxed_in": "r²SCAN+D4", "starting_structure": "a calculated one from the Materials Project", "before_relaxation": {"space_group": "Cmc2_1", "cell": {"a": 9.332, "b": 5.45, "c": 4.93}, "sites": [["Zn", "8b", 0.1648, 0.1592, 0], ["P", "4a", 0, 0.3404, 0.4871], ["N", "4a", 0, 0.3821, 0.8326], ["N", "8b", 0.1441, 0.1962, 0.4048]]}}, "values": {"volume_Å3_per_atom": 10.33, "density_g_per_cm3": 5.46, "formation_energy_eV_per_atom": -0.611, "band_gap_eV": 3.2, "least_direct_gap_eV": 3.92, "magnetic_order": "none"}, "notes_on_the_results": {"notes": ["Relaxed Zn₂PN₃: space group Cmc2_1, 12 atoms in the primitive cell, 10.33 Å³ per atom, 5.46 g/cm³", "Neighbours: Zn has 4 N (2 at 1.99, 1 at 2.01 and 1 at 2.11 Å) [ZnN₄ tetrahedron, angles 105 to 114°]. P has 4 N (2 at 1.61, 1 at 1.69 and 1 at 1.72 Å). N1 has 2 P at 1.69 and 1.72 Å (124° apart) and 2 Zn at 2.11 Å. N2 has 1 P at 1.61 Å and 3 Zn (2 at 1.99 and 1 at 2.01 Å). The shortest Zn–Zn distance is 3.01 Å.", "Formation energy: −0.611 eV per atom, from hcp Zn (space group P6_3/mmc), black P (space group Cmce; measured enthalpies usually start from red P or else from white P, which lies higher) and N₂ molecules.", "Magnetism: no moments survive from a start with parallel spins.", "Band gap (r²SCAN+D4): 3.20 eV, indirect, from a point near k = (1, 0.32, 0) to Γ. The least direct gap is 3.92 eV, at Γ. Here k is in the reciprocal axes of the conventional cell."]}, "run_times": {"this_calculation": ["r²SCAN+D4 single point, 2 runs (12 atoms): 16 s (72 k-points, spin-polarised) and 21 s (300 k-points) on 4 vCPUs.", "r²SCAN+D4 relaxation (12 atoms, 72 k-points, 6 steps): 20 s on 4 vCPUs (AMD EPYC).", "r²SCAN+D4 single point with band energies, 3 runs (12 atoms, 96 k-points): from 7 s (bands at 6 k-points) to 23 s (bands at 101 k-points) on 4 vCPUs, summing to 40 s.", "Together these used 6.5 vCPU-minutes."]}}